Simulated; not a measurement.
{"formula": "Ir3Si2", "space_group": "P-3m1", "property": "surface energy and work function", "of": {"face": "(0 0 0 1)", "termination": "Ir, with Si at 0.63 Å beneath it as cut"}, "method": {"name": "r²SCAN on a slab", "program": "dft", "known_error": "In our r²SCAN tests, work functions were 0.2 eV too low on average and up to 0.7 (37 faces of 16 crystals), and five elements' mean surface energies within 21% of measurement; compounds' are untested."}, "notes": ["The surface stress is rough: in our test on one face of a metal, it went from 0.8 to 1.9 N/m with the mesh and the thickness.", "The cut breaks 21.9 Ir–Ir (2.91 Å) and 14.6 Ir–Si (2.41 Å) bonds per nm², for the two new faces together.", "The slab is bare and stoichiometric. A learned potential (PET-OMat) chose its cut and starting positions, from which r²SCAN relaxed it. A reconstruction may have been missed, and no other thickness was tried.", "The values leave out spin–orbit coupling."], "values": {"surface_energy_J_per_m2": 2.38, "work_function_eV": 4.9, "tensile_surface_stress_averaged_over_directions_N_per_m": -2.4, "outer_atoms_move_out_from_slab_middle_A": {"Ir": -0.19}}, "structure": {"cell": {"a": 3.976, "c": 5.152}, "sites": [["Ir", "1a", 0, 0, 0], ["Ir", "2d", "1/3", "2/3", 0.3272], ["Si", "2d", "1/3", "2/3", 0.7952]], "relaxed_in": "r²SCAN", "starting_structure": "a calculated one from the Open Quantum Materials Database", "slab": {"atoms": 15, "thickness_A": 15.5, "surface_cell": {"a": 3.98, "b": 3.98, "gamma": 120.0}}}, "ground_state": {"method": "r²SCAN", "program": "dft", "energy_above_hull_meV_per_atom": 0, "magnetic_order": "none"}, "notes_on_the_results": {"notes": ["Another cut of this face gives 2.21 J/m²."]}, "run_times": {"this_property": ["The learned potential PET-OMat, first guess at the structure, which DFT may not use (5 atoms): 11 s on 4 vCPUs (AMD EPYC).", "The learned potential PET-OMat, screening and relaxations of candidate slabs, 3 runs (at most 112 atoms): from 37 s (1 face) to 2.9 min (13 faces) on 16 vCPUs (AMD EPYC), summing to 4.4 min.", "r²SCAN relaxation in a fixed cell (25 atoms, 60 k-points, cell with vacuum, 6 steps): 2.1 min on 4 vCPUs (Intel Xeon 6975P-C).", "r²SCAN relaxation in a fixed cell (30 atoms, 60 k-points, cell with vacuum, 5 steps): 4 s on one H100 GPU.", "r²SCAN single point, 4 runs: from 57 s (10 atoms, 1,456 k-points) to 3.7 min (25 atoms, 126 k-points, cell with vacuum) on 4 vCPUs, summing to 9.9 min.", "r²SCAN relaxation in a fixed cell, 3 runs (cell with vacuum): from 8 s (15 atoms, 100 k-points, 5 steps) to 59 s (50 atoms, 35 k-points, 5 steps) on 16 vCPUs (AMD EPYC), summing to 1.7 min.", "r²SCAN single point, 3 runs: from 16 s (5 atoms, 2,548 k-points) to 55 s (5 atoms, 2,926 k-points) on 4 vCPUs (AMD EPYC), summing to 90 s.", "r²SCAN single point, 3 runs: from 27 s (10 atoms, 1,463 k-points) to 92 s (50 atoms, 77 k-points, cell with vacuum) on 16 vCPUs (AMD EPYC), summing to 2.7 min.", "Together these used 3.2 vCPU-hours and 4 s of an H100.", "These runs were for 5 cuts of its faces together."]}}